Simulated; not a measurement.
{"formula": "Tl2LaBiSe4", "space_group": "P2/m", "property": "Bader charges", "method": {"name": "r²SCAN+rVV10, with Bader's analysis of the density", "program": "our DFT code", "known_error": "In our tests on over 100 crystals, our DFT code's and VASP's mean charges of an element differed by 0.01 e in the median, and by about 0.3 e at most, in perchlorates, where our DFT code's match a calculation with all the electrons."}, "notes": ["Sites are numbered by element in the order of the structure's list, and are given only where an element's atoms differ by 0.05 e or more.", "A Bader charge is not an oxidation state: in a salt it's usually smaller, and in an alloy it also counts how the atoms share the space.", "Our own script averages the atoms' charges, and gives any maximum of the density on a bond between two like atoms of a non-metal or metalloid to those atoms.", "The values leave out spin–orbit coupling.", "The remaining notes are on the crystal's structure and ground state.", "The ground state's two gaps alone don't show whether spin–orbit coupling has inverted the bands.", "Without spin–orbit coupling, the gap in r²SCAN+rVV10 of a compound of Pb, Bi or Po can be far wider than the real one, as it is in PbTe and Bi₂Te₃.", "With spin–orbit coupling a gap in r²SCAN+rVV10 is usually too narrow, unless the bands are inverted, so it needn't be nearer the real one than the gap without."], "structure": {"cell": {"a": 7.473, "b": 4.319, "c": 7.995, "beta": 108.27}, "sites": [["Tl", "1a", 0, 0, 0], ["Tl", "1e", 0.5, 0.5, 0], ["La", "1f", 0, 0.5, 0.5], ["Bi", "1g", 0.5, 0, 0.5], ["Se", "2m", 0.2426, 0, 0.7166], ["Se", "2n", 0.2646, 0.5, 0.2834]], "relaxed_in": "r²SCAN+rVV10", "starting_structure": "a calculated one from the Alexandria database"}, "values": {"mean_charges_e": {"Tl": 0.56, "La": 1.82, "Bi": 1.16, "Se": -1.02}, "charges_of_unlike_sites_e": {"Se1": -1.08, "Se2": -0.97}, "mean_basin_volumes_Å3": {"Tl": 31.3, "La": 22.1, "Bi": 24.4, "Se": 34.0}}, "ground_state": {"method": "r²SCAN+rVV10", "program": "our DFT code", "energy_above_hull_meV_per_atom": 8, "magnetic_order": "none"}, "run_times": {"this_property": ["Our DFT code, r²SCAN+rVV10 single point with Bader charges (8 atoms, 168 k-points): 52 s on 4 vCPUs (Intel Xeon)."]}}